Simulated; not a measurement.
{"formula": "CoRu3As8", "space_group": "P2/m", "property": "electric field gradients and quadrupole couplings", "method": {"name": "r²SCAN", "program": "dft", "known_error": "In our tests on 74 crystals, 83 quadrupole couplings of various elements lay typically 10% from the measured ones, and within 25% four times in five, though small ones can be far off."}, "notes": ["The gradients are for atoms at rest. Vzz is the tensor's principal value of largest size. A coupling is the size of eQVzz/h, for the isotope's tabulated quadrupole moment Q (Stone, IAEA, INDC(NDS)-0833, 2021). A site's number counts its element's sites in the structure's order.", "The remaining notes are on the crystal's structure and ground state.", "r²SCAN puts the magnetic metals Cr, Fe and Co too low in energy beside many of their compounds, so one that has been made can seem unstable, most of all where that element is among its competing phases."], "caution": "Some of these results are doubtful; see the notes after them.", "values": {"sites": {"Co": {"Vzz_1e21_V_per_m2": -0.99, "asymmetry": 0.21, "isotope": "59Co", "quadrupole_coupling_size_MHz": 10.0, "highest_NQR_line_MHz": 2.14}, "Ru1": {"Vzz_1e21_V_per_m2": 15.3, "asymmetry": 0.63, "isotope": "101Ru", "quadrupole_coupling_size_MHz": 170, "highest_NQR_line_MHz": 47.7}, "Ru2": {"Vzz_1e21_V_per_m2": 15.3, "asymmetry": 0.82, "isotope": "101Ru", "quadrupole_coupling_size_MHz": 170, "highest_NQR_line_MHz": 46.3}, "As1": {"Vzz_1e21_V_per_m2": -18.4, "asymmetry": 0.45, "Vzz_axis": "at 17° to its shortest bond (to Ru)", "isotope": "75As", "quadrupole_coupling_size_MHz": 139, "highest_NQR_line_MHz": 71.6}, "As2": {"Vzz_1e21_V_per_m2": -16.7, "asymmetry": 0.61, "Vzz_axis": "at 19° to its shortest bond (to Co)", "isotope": "75As", "quadrupole_coupling_size_MHz": 125, "highest_NQR_line_MHz": 66.4}, "As3": {"Vzz_1e21_V_per_m2": -17.6, "asymmetry": 0.33, "Vzz_axis": "towards a neighbouring Ru", "isotope": "75As", "quadrupole_coupling_size_MHz": 132, "highest_NQR_line_MHz": 67.2}, "As4": {"Vzz_1e21_V_per_m2": -17.9, "asymmetry": 0.54, "Vzz_axis": "at 16° to its shortest bond (to Ru)", "isotope": "75As", "quadrupole_coupling_size_MHz": 135, "highest_NQR_line_MHz": 70.6}}}, "structure": {"cell": {"a": 5.358, "b": 3.014, "c": 12.252, "beta": 89.99}, "sites": [["Co", "1a", 0, 0, 0], ["Ru", "1c", 0, 0, 0.5], ["Ru", "2n", 0.4971, 0.5, 0.2458], ["As", "2m", 0.1695, 0, 0.3143], ["As", "2m", 0.1705, 0, 0.8226], ["As", "2n", 0.3138, 0.5, 0.0622], ["As", "2n", 0.3297, 0.5, 0.5681]], "relaxed_in": "r²SCAN", "starting_structure": "a calculated one, made by putting other elements into a structure from the Materials Project or the Crystallography Open Database and relaxing it with the learned potential PET-OMat"}, "ground_state": {"method": "r²SCAN", "program": "dft", "energy_above_hull_meV_per_atom": 14, "magnetic_order": "none"}, "notes_on_the_results": {"notes": ["By Löwdin's projections, As1's p orbital along the axis of Vzz holds 1.27 electrons, and the two across it 1.02 each on average; As3's p orbital along the axis of Vzz holds 1.28 electrons, and the two across it 1.06 each on average; As4's p orbital along the axis of Vzz holds 1.27 electrons, and the two across it 1.03 each on average. These counts move charge from anions to cations, so they compare only between sites with like neighbours, and to about 0.03 electron. In our tests such counts followed large changes of a gradient, but not always those of about 10%.", "At Co, Ru1 and Ru2, a coarser mesh of k-points may change the gradient by up to a quarter, or by 0.04 × 10²¹ V/m² where it is small.", "Where the asymmetry is near 1, Vzz's sign and axis say little."]}, "run_times": {"this_property": ["r²SCAN single point with electric field gradients, 2 runs (12 atoms): 24 s (432 k-points) and 30 s (936 k-points) on 16 vCPUs.", "r²SCAN single point (12 atoms, 432 k-points): 20 s on 16 vCPUs (AMD EPYC).", "Together these used 20 vCPU-minutes."]}}